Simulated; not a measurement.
{"formula": "PtHBr", "space_group": "Ama2", "property": "refractive index and optical absorption", "method": {"name": "r²SCAN with spin–orbit coupling, by independent particles, with the shift that would give HSE06's gap without the coupling, and without excitons, local fields or phonons", "program": "dft", "known_error": "In our tests it missed 15 measured gaps of compounds of Tl, Pb or Bi by 0.4 eV on average, mostly too low, and eight refractive indices were 4% too high."}, "notes": ["Each transition is smeared by 0.1 eV, which limits how well an onset is placed.", "Local fields would lower the index and the absorption most for light polarised perpendicular to its chains.", "The onsets share the error of HSE06's gap. In our tests on nine compounds of Pd, Pt or Ir without moments, none an oxide, fluoride or chloride, HSE06 missed the measured gap by 0.3 eV on average, either way.", "The remaining notes are on the crystal's structure and ground state.", "In our tests on compounds of Rh, Ir, Pd, Pt or Au with oxygen or a halogen, the gap in r²SCAN+rVV10 was typically 30 to 50% narrower than HSE06's, which may itself be too wide.", "With spin–orbit coupling a gap in r²SCAN+rVV10 is usually too narrow, so it needn't be nearer the real one than the gap without."], "structure": {"cell": {"a": 3.734, "b": 15.245, "c": 3.753}, "sites": [["Pt", "4b", 0.25, 0.0613, 0], ["H", "4a", 0, 0, 0.2782], ["Br", "4b", 0.25, 0.3359, 0.3563]], "relaxed_in": "r²SCAN+rVV10", "starting_structure": "a calculated one from the Open Quantum Materials Database"}, "values": {"refractive_index_at_long_wavelengths": 2.72, "electronic_permittivity": 7.37, "refractive_index_at_589_nm": 3.07, "refractive_index_at_589_nm_by_polarisation": {"along a": 3.63, "along b": 3.04, "along c": 2.42}, "birefringence_at_long_wavelengths": 0.849, "birefringence_at_589_nm": 1.204, "abbe_number": null, "onset_of_direct_absorption_at_1_per_μm_eV": 2.53, "onset_above_band_gap_eV": 0.27, "onset_of_direct_absorption_at_10_per_μm_eV": 2.68, "direct_absorption_at_589_nm_per_μm": 0, "efficiency_of_an_ideal_solar_cell_0.5_μm_thick_by_direct_absorption_percent": 11.1}, "ground_state": {"method": "r²SCAN+rVV10", "program": "dft", "energy_above_hull_meV_per_atom": 25, "magnetic_order": "none"}, "notes_on_the_results": {"notes": ["Every transition is moved up by 0.84 eV, which without the coupling would make the least direct gap 2.78 eV, as in HSE06. The coupling narrows r²SCAN's least direct gap by 0.35 eV, to 1.59 eV, which the shift makes 2.43 eV. It narrows r²SCAN's band gap by 0.33 eV, and the same change turns the 2.58 eV in HSE06 into 2.25 eV.", "Some polarisation reaches 1 per μm at 2.50 eV, and at 2.60 eV all of them do, a spread of 0.10 eV. By axis, it is first reached at 2.51 eV along a, 2.50 eV along b and 2.60 eV along c.", "Up to 9 eV, the mean ε₂, smoothed by 0.1 eV, has peaks of 9.0 at 3.2 eV and 5.9 at 7.0 eV.", "The mean index rises by 0.5875 from 656 to 486 nm, for an Abbe number of 3.5, which doesn't count, since the crystal absorbs at or near those wavelengths.", "Sunlight (AM1.5G) offers 9.7 mA/cm² above the band gap of 2.25 eV, of which a film 500 nm thick on a mirror, with no reflection at its front, absorbs 6.2 by direct transitions. With only the radiative loss of a perfect absorber with that gap, a film's efficiency would be 11.1%.", "Without the coupling, by the same functional and shift, absorption would reach 1 per μm at 2.78 eV, which is 0.20 eV above its band gap of 2.58 eV; the index at 589 nm would be 3.02; the Abbe number would be 5.2; a film's efficiency would be 6.8%."]}, "run_times": {"this_property": ["r²SCAN single point, 2 runs (6 atoms): 7 s (384 k-points) and 9 s (72 k-points) on 4 vCPUs (Intel Xeon).", "r²SCAN single point with band energies, 4 runs (6 atoms, 72 k-points): from 4 s (bands at 10 k-points) to 9 s (bands at 14 k-points) on 4 vCPUs (Intel Xeon), summing to 26 s.", "HSE06 single point with band energies (6 atoms, 100 k-points, bands at 12 k-points): 19 s on 16 vCPUs (Intel Xeon).", "r²SCAN+SOC single point with band energies (6 atoms, 72 k-points, with a search for the band edges over many further k-points): 6 s on 16 vCPUs (Intel Xeon).", "r²SCAN+SOC single point with independent-particle optics (6 atoms, 189 k-points, 23,625-point k-mesh for the optics, 116 bands): 16 min on 16 vCPUs (Intel Xeon).", "r²SCAN single point with independent-particle optics (6 atoms, 189 k-points, 23,625-point k-mesh for the optics, 58 bands): 1.9 min on 16 vCPUs (Intel Xeon).", "r²SCAN single point with independent-particle optics (6 atoms, 144 k-points, 72-point k-mesh for the optics, 58 bands, k·p interpolation between the k-points): 23 s on 4 vCPUs (Intel Xeon).", "Together these used 4.9 vCPU-hours."]}}